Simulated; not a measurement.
{"material": "amorphous HfSiO₄ on GaN", "family": "amorphous insulators on GaN and silicon carbide", "design": {"channel": "GaN", "host": "Si", "guest": "Hf", "share": 0.5, "nitrogen": 0}, "what": "one cell of amorphous HfSiO₄", "formula": "Hf18O72Si18", "method": "Quenched from the melt with the learned potential PET-MAD, which also gave the vibrations, and relaxed with its cell in r²SCAN (our DFT code). The gap with vibrations is from one snapshot, so its difference from the gap at rest is noisy. A gap is at Γ. It passes over one filled level for every 20 anions, and up to as many empty ones that are spread over fewer than ten atoms. The optical permittivity is from r²SCAN in VASP.", "check_against_measurements": {"summary": "Barriers for holes were compared with 18 photoemission values from three groups, mostly of simple oxides on GaN. A change of insulator within one group's values was 0.63 eV off, against 1.03 eV for predicting no change, but among the metal oxides alone it was hardly better than predicting no change. Barriers for electrons failed the same check (1.6 eV off, no better than no change), and oxynitrides, the interface's own dipole and the other properties are unchecked.", "properties": {"barrier for holes": {"bar": "missed, with an error in a change of 0.63 eV, where 0.5 was allowed and predicting no change gives 1.03", "least_change_taken_as_resolved": "0.65 eV"}}, "failed": {"barrier for electrons": "an error in a change of 1.63 eV, against a bar of 0.50 and 1.60 for predicting no change"}}, "known_limit": "Against 12 measured cases on GaN and SiC, ten of this method's conduction edges were within about 0.8 eV, as often high as low. MgO's was about 3 eV too low, and that of an oxide of Al and Ti 1.5 eV too high. So a change in the barrier for electrons between insulators was no better than predicting none.", "caveats": ["By our own rule, a cell is partly crystallised if its cations' strongest Bragg peak is over half a perfect crystal's. Glassy ones have 0.15 to 0.4 of it, and some lie between.", "The hybrid's gaps of these glasses can miss those of real films by about 2 eV either way. Silica's is 9.9 eV against a measured 8.9 (Afanas'ev and Stesmans, 2000), and MgO's barriers on GaN are 2.3 eV for holes and 0.1 for electrons, against a measured 1.2 and 2.8 (Supardan and colleagues, 2019)."], "quench_ps": 14.1, "partly_crystallised": false, "density_g_cm3": 5.177, "optical_permittivity_zz": 2.987, "gap_ev": {"r2scan": 5.038, "hse06": 6.16, "dielectric_dependent_pbe0": 7.761, "dielectric_dependent_pbe0_with_vibrations": 7.641}, "cations": {"Hf": {"anions_around": 6.056, "median_bond_angstrom": 2.114}, "Si": {"anions_around": 4.0, "median_bond_angstrom": 1.624}}, "largest_force_left_ev_angstrom": 0.033, "structure_from_learned_potential": {"lattice_angstrom": [[11.693, 0.0, 0.0], [0.0, 11.693, 0.0], [0.0, 0.0, 11.693]], "sites_fractional": [["O", 0.7951, 0.3524, 0.755], ["O", 0.5184, 0.7242, 0.3055], ["O", 0.8848, 0.1276, 0.3825], ["O", 0.1241, 0.1324, 0.7132], ["O", 0.6901, 0.8258, 0.3744], ["O", 0.3147, 0.9494, 0.1977], ["Si", 0.8296, 0.8026, 0.3982], ["Si", 0.8041, 0.3204, 0.8917], ["Si", 0.0889, 0.6654, 0.5972], ["O", 0.5718, 0.3908, 0.3082], ["Si", 0.733, 0.1048, 0.0223], ["O", 0.8361, 0.6991, 0.4895], ["O", 0.2704, 0.2861, 0.4183], ["Si", 0.4927, 0.4615, 0.8767], ["Si", 0.2769, 0.159, 0.9623], ["O", 0.5217, 0.9982, 0.5781], ["Hf", 0.4671, 0.0659, 0.1462], ["O", 0.7674, 0.4384, 0.9574], ["O", 0.7633, 0.594, 0.7863], ["O", 0.6222, 0.5859, 0.1286], ["Hf", 0.0764, 0.7055, 0.3012], ["Hf", 0.3772, 0.9218, 0.5616], ["Hf", 0.2816, 0.8434, 0.0611], ["O", 0.0704, 0.2939, 0.3152], ["O", 0.1254, 0.3999, 0.8155], ["O", 0.5411, 0.9539, 0.2572], ["Hf", 0.8067, 0.7204, 0.6662], ["O", 0.2815, 0.9777, 0.689], ["O", 0.1401, 0.1585, 0.9756], ["O", 0.1598, 0.7356, 0.1135], ["Hf", 0.8295, 0.5018, 0.4279], ["O", 0.6726, 0.0045, 0.7482], ["O", 0.3989, 0.457, 0.1611], ["O", 0.8893, 0.9134, 0.4497], ["Si", 0.1616, 0.2101, 0.3784], ["O", 0.9837, 0.3118, 0.118], ["Hf", 0.5843, 0.7159, 0.0015], ["O", 0.777, 0.662, 0.9984], ["O", 0.9372, 0.0709, 0.6005], ["Hf", 0.5174, 0.5407, 0.2497], ["O", 0.7851, 0.9996, 0.947], ["O", 0.4689, 0.3257, 0.5091], ["O", 0.2968, 0.2895, 0.0204], ["Si", 0.8604, 0.0441, 0.488], ["Si", 0.6513, 0.9716, 0.6155], ["Hf", 0.9702, 0.4174, 0.7238], ["Hf", 0.0444, 0.4539, 0.2277], ["O", 0.6774, 0.8333, 0.5972], ["O", 0.6024, 0.0718, 0.0526], ["O", 0.4319, 0.7717, 0.0545], ["Si", 0.2618, 0.1137, 0.7117], ["O", 0.3618, 0.4787, 0.8406], ["Hf", 0.0672, 0.6284, 0.0075], ["Si", 0.3351, 0.3059, 0.5414], ["O", 0.677, 0.7958, 0.1529], ["O", 0.1321, 0.8717, 0.3015], ["O", 0.9507, 0.5411, 0.8866], ["O", 0.2875, 0.4117, 0.6138], ["O", 0.1875, 0.1037, 0.2916], ["O", 0.8042, 0.1391, 0.1359], ["O", 0.6559, 0.6204, 0.6061], ["O", 0.6284, 0.8404, 0.8991], ["Si", 0.2277, 0.9693, 0.3065], ["Hf", 0.0865, 0.3211, 0.9775], ["O", 0.7212, 0.5875, 0.3257], ["O", 0.3036, 0.964, 0.4215], ["O", 0.8908, 0.7626, 0.2793], ["O", 0.9422, 0.3025, 0.884], ["O", 0.2073, 0.6943, 0.6692], ["O", 0.4506, 0.2313, 0.1649], ["O", 0.1242, 0.4677, 0.0629], ["Hf", 0.2334, 0.5127, 0.7428], ["Si", 0.7275, 0.9214, 0.8473], ["O", 0.1109, 0.1489, 0.4907], ["O", 0.5428, 0.5873, 0.9058], ["O", 0.732, 0.2159, 0.9373], ["O", 0.6776, 0.4057, 0.5083], ["O", 0.3141, 0.1618, 0.8293], ["O", 0.4386, 0.7668, 0.5494], ["O", 0.2285, 0.8759, 0.9069], ["Si", 0.4133, 0.3408, 0.0867], ["O", 0.8498, 0.3739, 0.3101], ["O", 0.994, 0.2906, 0.6212], ["Hf", 0.6898, 0.4648, 0.6733], ["O", 0.729, 0.0476, 0.5297], ["Si", 0.8159, 0.5621, 0.9121], ["O", 0.325, 0.1842, 0.6097], ["O", 0.5019, 0.3711, 0.9832], ["O", 0.0998, 0.7055, 0.4681], ["O", 0.563, 0.4136, 0.7673], ["O", 0.8594, 0.5009, 0.6033], ["Si", 0.5994, 0.8321, 0.2625], ["Hf", 0.7864, 0.651, 0.1767], ["Si", 0.5542, 0.4097, 0.4427], ["Hf", 0.8983, 0.2281, 0.2467], ["O", 0.1806, 0.6339, 0.8744], ["Hf", 0.1266, 0.7849, 0.8112], ["O", 0.1634, 0.566, 0.2673], ["O", 0.9913, 0.7358, 0.6717], ["O", 0.0778, 0.5301, 0.6352], ["O", 0.508, 0.5452, 0.4387], ["O", 0.8189, 0.8416, 0.7806], ["O", 0.9479, 0.5886, 0.1398], ["Hf", 0.5763, 0.7078, 0.4847], ["O", 0.3506, 0.0576, 0.02], ["Si", 0.04, 0.1625, 0.6079], ["O", 0.0106, 0.767, 0.9247], ["O", 0.9703, 0.5547, 0.3556]]}, "structure_after_r2scan": {"lattice_angstrom": [[11.663, -0.249, 0.117], [-0.249, 11.345, 0.02], [0.117, 0.02, 11.812]], "sites_fractional": [["O", 0.799, 0.3529, 0.7561], ["O", 0.5225, 0.7187, 0.3062], ["O", 0.8589, 0.1382, 0.3891], ["O", 0.1066, 0.1321, 0.7146], ["O", 0.6935, 0.8274, 0.3752], ["O", 0.3283, 0.945, 0.2159], ["Si", 0.8327, 0.8106, 0.3951], ["Si", 0.8037, 0.3228, 0.8924], ["Si", 0.099, 0.683, 0.5901], ["O", 0.579, 0.3751, 0.3072], ["Si", 0.729, 0.0995, 0.0205], ["O", 0.8403, 0.7008, 0.4815], ["O", 0.2598, 0.2966, 0.4318], ["Si", 0.4946, 0.459, 0.8788], ["Si", 0.2711, 0.1481, 0.9685], ["O", 0.4924, 0.9671, 0.6076], ["Hf", 0.4708, 0.0607, 0.1531], ["O", 0.7688, 0.4442, 0.9553], ["O", 0.7612, 0.5968, 0.7815], ["O", 0.6316, 0.5825, 0.1271], ["Hf", 0.0788, 0.7068, 0.2913], ["Hf", 0.3455, 0.8795, 0.578], ["Hf", 0.2929, 0.8525, 0.0657], ["O", 0.0675, 0.288, 0.3128], ["O", 0.1281, 0.3972, 0.8134], ["O", 0.5524, 0.9596, 0.2649], ["Hf", 0.813, 0.7225, 0.6585], ["O", 0.2455, 0.965, 0.6981], ["O", 0.1338, 0.1458, 0.9814], ["O", 0.163, 0.7406, 0.1098], ["Hf", 0.8299, 0.5074, 0.4255], ["O", 0.6687, 0.0055, 0.7477], ["O", 0.4059, 0.4546, 0.1622], ["O", 0.8817, 0.9247, 0.4592], ["Si", 0.1567, 0.2119, 0.3843], ["O", 0.9869, 0.3015, 0.1166], ["Hf", 0.5891, 0.719, 0.007], ["O", 0.7847, 0.6733, 0.9949], ["O", 0.9077, 0.0907, 0.6072], ["Hf", 0.5298, 0.5323, 0.2527], ["O", 0.7893, 0.0024, 0.9405], ["O", 0.4699, 0.3058, 0.5078], ["O", 0.2968, 0.2824, 0.0247], ["Si", 0.8351, 0.0535, 0.4958], ["Si", 0.629, 0.9627, 0.6232], ["Hf", 0.9745, 0.4299, 0.7227], ["Hf", 0.0419, 0.4537, 0.2179], ["O", 0.6693, 0.8262, 0.5996], ["O", 0.5975, 0.056, 0.0462], ["O", 0.4414, 0.7817, 0.0644], ["Si", 0.2434, 0.1077, 0.7169], ["O", 0.3619, 0.4756, 0.8527], ["Hf", 0.0732, 0.6406, 0.9924], ["Si", 0.335, 0.3026, 0.5469], ["O", 0.6833, 0.8016, 0.1547], ["O", 0.1274, 0.8803, 0.2967], ["O", 0.9513, 0.5544, 0.8753], ["O", 0.3063, 0.4158, 0.6207], ["O", 0.2065, 0.1074, 0.3059], ["O", 0.7955, 0.1332, 0.1357], ["O", 0.6654, 0.6091, 0.5951], ["O", 0.6324, 0.8361, 0.8941], ["Si", 0.2346, 0.968, 0.3184], ["Hf", 0.0857, 0.3145, 0.9761], ["O", 0.723, 0.5872, 0.3208], ["O", 0.2948, 0.9432, 0.4379], ["O", 0.8942, 0.7754, 0.2761], ["O", 0.9412, 0.3061, 0.8868], ["O", 0.2181, 0.7437, 0.6459], ["O", 0.4546, 0.2283, 0.1654], ["O", 0.1198, 0.4721, 0.0501], ["Hf", 0.2427, 0.509, 0.7484], ["Si", 0.7313, 0.9235, 0.8402], ["O", 0.0941, 0.1423, 0.4903], ["O", 0.5467, 0.5882, 0.9101], ["O", 0.7256, 0.2173, 0.941], ["O", 0.6833, 0.3912, 0.506], ["O", 0.3023, 0.1483, 0.834], ["O", 0.4341, 0.7386, 0.5473], ["O", 0.2567, 0.8758, 0.9084], ["Si", 0.4157, 0.3366, 0.0869], ["O", 0.8525, 0.3793, 0.2984], ["O", 0.0032, 0.3043, 0.6183], ["Hf", 0.6923, 0.4559, 0.6699], ["O", 0.7001, 0.0453, 0.5299], ["Si", 0.816, 0.5725, 0.9054], ["O", 0.3111, 0.179, 0.6159], ["O", 0.5048, 0.3644, 0.9818], ["O", 0.1067, 0.7066, 0.4579], ["O", 0.5611, 0.4129, 0.7666], ["O", 0.8672, 0.5073, 0.601], ["Si", 0.6052, 0.8338, 0.2653], ["Hf", 0.7933, 0.6565, 0.1724], ["Si", 0.5603, 0.3919, 0.4408], ["Hf", 0.8905, 0.2241, 0.2467], ["O", 0.1854, 0.6473, 0.8526], ["Hf", 0.146, 0.8147, 0.8027], ["O", 0.1654, 0.564, 0.2599], ["O", 0.9956, 0.7449, 0.661], ["O", 0.0972, 0.5469, 0.6412], ["O", 0.5156, 0.5294, 0.4381], ["O", 0.8234, 0.848, 0.7709], ["O", 0.9553, 0.599, 0.1332], ["Hf", 0.5777, 0.7003, 0.4847], ["O", 0.3426, 0.0492, 0.0329], ["Si", 0.0277, 0.1671, 0.6087], ["O", 0.0275, 0.7878, 0.9167], ["O", 0.9694, 0.5599, 0.346]]}, "run_times": ["r²SCAN and HSE06 on the channel's crystal in our DFT code (4 atoms): 11 s on 16 vCPUs (Intel Xeon).", "melt, quench and vibrations of the glass with PET-MAD, 6 runs (108 atoms): 848 to 2,033 s each on 4 vCPUs (AMD EPYC, Intel Xeon).", "r²SCAN relaxation of the glass in our DFT code, 6 runs (108 atoms): 125 to 521 s each on 16 vCPUs (AMD EPYC, Intel Xeon).", "levels of the glass in our DFT code, once with HSE06 and twice with dielectric-dependent PBE0, 6 runs (108 atoms): 339 to 556 s each on 16 vCPUs (AMD EPYC).", "melt and quench of the insulator on the channel with PET-MAD, 10 runs (291 atoms): 788 to 2,720 s each on 16 vCPUs (AMD EPYC, Intel Xeon).", "r²SCAN relaxation of the stack in our DFT code, 10 runs (381 atoms): 470 to 856 s each on 16 vCPUs (AMD EPYC)."]}